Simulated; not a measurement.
{"series": "Pt adatoms on faces of Cu", "what_changes": "the face", "about": "These values are gathered from the members' own records, and the series may have further members that aren't given here. A pair of members is compared in the methods that have both. The methods disagree on it if two put it in opposite orders, each by more than any stated margin, and it's otherwise too close to tell if one is within that margin. Signs are counted likewise. A percentage is null where the mean size is within the margin. Agreement between methods doesn't show that they're right.", "quantities": [{"quantity": "barrier for hopping, in the easiest direction, in eV", "methods_and_checks": ["Plane-wave PAW in the DFT code. Sites and paths were searched on a learned potential that was corrected to each member's first method, and were converged in every semilocal one, while any hybrid's values are single points. A barrier for hopping is the highest saddle on the lowest route that was found from the adatom's lowest site to a copy of it, less that site's energy. On flat faces, mostly of metals, r²SCAN+rVV10's barriers have a median error of 26% against 87 measurements, which misses our mark of 20%."], "members": [{"member": "Cu(100)", "r²SCAN+rVV10": 1.019, "PBEsol": 1.022, "RPBE": 0.913}, {"member": "Cu(110)", "r²SCAN+rVV10": 0.507, "PBEsol": 0.515, "RPBE": 0.454}, {"member": "Cu(111)", "r²SCAN+rVV10": 0.051, "PBEsol": 0.05, "RPBE": 0.041}], "agreement": {"margin": 0.02, "all methods": {"on_each_member's_sign": {"agree": 3, "disagree": 0}, "on_each_pair's_order": {"agree": 3, "disagree": 0}}, "PBEsol against r²SCAN+rVV10": {"on_each_member's_sign": {"agree": 3, "disagree": 0}, "on_each_pair's_order": {"agree": 3, "disagree": 0}, "mean_difference": 0.00333, "mean_absolute_difference_as_percent_of_the_mean_size": 0.8, "mean_absolute_difference_in_changes_between_members_as_percent_of_their_mean_size": 0.9}, "RPBE against r²SCAN+rVV10": {"on_each_member's_sign": {"agree": 3, "disagree": 0}, "on_each_pair's_order": {"agree": 3, "disagree": 0}, "mean_difference": -0.0563, "mean_absolute_difference_as_percent_of_the_mean_size": 10.7, "mean_absolute_difference_in_changes_between_members_as_percent_of_their_mean_size": 9.9}}}, {"quantity": "barrier for exchange with a surface atom, in eV", "methods_and_checks": ["Plane-wave PAW in the DFT code. Sites and paths were searched on a learned potential that was corrected to each member's first method, and were converged in every semilocal one, while any hybrid's values are single points. In an exchange the adatom takes a surface atom's place, and that atom becomes the adatom. On flat faces, mostly of metals, r²SCAN+rVV10's barriers have a median error of 26% against 87 measurements, which misses our mark of 20%."], "members": [{"member": "Cu(100)", "r²SCAN+rVV10": 0.805, "PBEsol": 0.798, "RPBE": 0.709}, {"member": "Cu(110)", "r²SCAN+rVV10": 0.31, "PBEsol": 0.323, "RPBE": 0.288}], "agreement": {"margin": 0.02, "all methods": {"on_each_member's_sign": {"agree": 2, "disagree": 0}, "on_each_pair's_order": {"agree": 1, "disagree": 0}}, "PBEsol against r²SCAN+rVV10": {"on_each_member's_sign": {"agree": 2, "disagree": 0}, "on_each_pair's_order": {"agree": 1, "disagree": 0}, "mean_difference": 0.003, "mean_absolute_difference_as_percent_of_the_mean_size": 1.8, "mean_absolute_difference_in_changes_between_members_as_percent_of_their_mean_size": 4.0}, "RPBE against r²SCAN+rVV10": {"on_each_member's_sign": {"agree": 2, "disagree": 0}, "on_each_pair's_order": {"agree": 1, "disagree": 0}, "mean_difference": -0.059, "mean_absolute_difference_as_percent_of_the_mean_size": 10.6, "mean_absolute_difference_in_changes_between_members_as_percent_of_their_mean_size": 14.9}}}, {"quantity": "adsorption energy, in eV", "methods_and_checks": ["Plane-wave PAW in the DFT code. Sites and paths were searched on a learned potential that was corrected to each member's first method, and were converged in every semilocal one, while any hybrid's values are single points. An adsorption energy is from the clean slab and the free atom, and is negative where the atom binds. Against 26 measured adsorption energies of metal atoms, nearly all on metals, r²SCAN+rVV10's median error is 26% (0.53 eV; always guessing the measured median gives 15%), and it binds too strongly in 21. That misses our mark of 10%."], "members": [{"member": "Cu(100)", "r²SCAN+rVV10": -5.408, "PBEsol": -5.588, "RPBE": -4.388}, {"member": "Cu(110)", "r²SCAN+rVV10": -5.841, "PBEsol": -6.038, "RPBE": -4.734}, {"member": "Cu(111)", "r²SCAN+rVV10": -4.732, "PBEsol": -4.919, "RPBE": -3.832}], "agreement": {"margin": 0.02, "all methods": {"on_each_member's_sign": {"agree": 3, "disagree": 0}, "on_each_pair's_order": {"agree": 3, "disagree": 0}}, "PBEsol against r²SCAN+rVV10": {"on_each_member's_sign": {"agree": 3, "disagree": 0}, "on_each_pair's_order": {"agree": 3, "disagree": 0}, "mean_difference": -0.188, "mean_absolute_difference_as_percent_of_the_mean_size": 3.5, "mean_absolute_difference_in_changes_between_members_as_percent_of_their_mean_size": 1.5}, "RPBE against r²SCAN+rVV10": {"on_each_member's_sign": {"agree": 3, "disagree": 0}, "on_each_pair's_order": {"agree": 3, "disagree": 0}, "mean_difference": 1.01, "mean_absolute_difference_as_percent_of_the_mean_size": 18.9, "mean_absolute_difference_in_changes_between_members_as_percent_of_their_mean_size": 18.7}}}]}